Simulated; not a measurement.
{"formula": "Co3NiGa4", "space_group": "P4/mmm", "property": "electric field gradients and quadrupole couplings", "method": {"name": "r²SCAN", "program": "our DFT code", "known_error": "In our tests on 74 crystals, none a known magnet or with a U, 83 quadrupole couplings lay typically 10% from the measured ones, but small ones can be far off, and in four salts with nearly degenerate d orbitals Fe's Mössbauer splittings were mostly 1.6 to 3 times too large."}, "notes": ["The gradients are for atoms at rest. Vzz is the tensor's principal value of largest size. A coupling is the size of eQVzz/h, for the isotope's tabulated quadrupole moment Q (Stone, IAEA, INDC(NDS)-0833, 2021). A site's number counts its element's sites in the structure's order.", "The gradient at Ni is less sure than the known error says. In our repeats of gradients over 0.3 × 10²¹ V/m² that passed our other checks, our DFT code's and VASP's sizes differed by over a quarter at 17 of 48 sites of Ni and 12 of 44 of Ir, against 4% of all others.", "The gradients are those of the magnetic state, whose order, uneven filling of the orbitals or slight distortion can give a site a gradient or an asymmetry that the structure's symmetry forbids. Where it makes a site's atoms differ, the largest is given. An NQR line leaves out the hyperfine field of that order, which would split it.", "The remaining notes are on the crystal's structure and ground state.", "r²SCAN puts the magnetic metals Cr, Fe and Co too low in energy beside many of their compounds, so one that has been made can seem unstable, most of all where that element is among its competing phases.", "r²SCAN can give a metal moments that are too large, or that the real one lacks, and can choose the wrong order."], "caution": "Some of these results are doubtful; see the notes after them.", "structure": {"cell": {"a": 2.868, "c": 11.445}, "sites": [["Co", "1a", 0, 0, 0], ["Co", "2g", 0, 0, 0.2513], ["Ni", "1b", 0, 0, 0.5], ["Ga", "2h", 0.5, 0.5, 0.1245], ["Ga", "2h", 0.5, 0.5, 0.3735]], "relaxed_in": "r²SCAN", "starting_structure": "a calculated one from the Alexandria database"}, "values": {"sites": {"Co1": {"Vzz_1e21_V_per_m2": -1.54, "asymmetry": 0.32, "isotope": "59Co", "quadrupole_coupling_size_MHz": 15.7, "highest_NQR_line_MHz": 3.33}, "Co2": {"Vzz_1e21_V_per_m2": -1.71, "asymmetry": 0.28, "isotope": "59Co", "quadrupole_coupling_size_MHz": 17.4, "highest_NQR_line_MHz": 3.69}, "Ni": {"Vzz_1e21_V_per_m2": -0.63, "asymmetry": 0.6, "isotope": "61Ni", "quadrupole_coupling_size_MHz": 2.46, "highest_NQR_line_MHz": 1.3}, "Ga1": {"Vzz_1e21_V_per_m2": 0.69, "asymmetry": 0.37, "Vzz_axis": "at right angles to c", "isotope": "69Ga", "quadrupole_coupling_size_MHz": 2.86, "highest_NQR_line_MHz": 1.46}, "Ga2": {"Vzz_1e21_V_per_m2": -0.57, "asymmetry": 0.27, "Vzz_axis": "at right angles to c", "isotope": "69Ga", "quadrupole_coupling_size_MHz": 2.36, "highest_NQR_line_MHz": 1.2}}}, "ground_state": {"method": "r²SCAN", "program": "our DFT code", "energy_above_hull_meV_per_atom": 19, "magnetic_order": "antiferromagnetic"}, "notes_on_the_results": {"notes": ["By Löwdin's projections, Ga1's p orbital along the axis of Vzz holds 0.80 electrons, and the two across it 0.82 each on average; Ga2's p orbital along the axis of Vzz holds 0.83 electrons, and the two across it 0.82 each on average. These counts move charge from anions to cations, so they compare only between sites with like neighbours, and to about 0.03 electron. In our tests an imbalance of under 0.2 electron followed the gradient poorly.", "At Co1, Co2 and Ni, a coarser mesh of k-points may change the gradient by up to a quarter, or by 0.04 × 10²¹ V/m² where it is small.", "The remaining notes are on the crystal's structure and ground state.", "In its magnetic order, a distortion strains the crystal by up to 1.8%, which is averaged out in the structure that is given."]}, "run_times": {"this_property": ["Our DFT code, r²SCAN single point with electric field gradients, 2 runs (16 atoms, spin-polarised): 64 s (432 k-points) and 2.0 min (960 k-points) on 16 vCPUs (AMD EPYC).", "Our DFT code, r²SCAN single point (16 atoms, 576 k-points, spin-polarised): 2.0 min on 16 vCPUs (AMD EPYC).", "Together these used 81 vCPU-minutes."]}}